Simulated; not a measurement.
{"formula": "SrCaCu4Al2", "space_group": "P-6m2", "property": "plasma frequency and Fermi velocity", "method": {"name": "r²SCAN", "program": "The DFT code and BoltzTraP2 26.3.1", "known_error": "In our tests on 28 metals, its plasma frequencies missed the measured ones by 13% in the median and were mostly too high, most of all in the magnets Fe and FeSn, at 1.7 and 2.6 times the measured."}, "notes": ["BoltzTraP2 interpolated the bands from 260 irreducible k-points. The sums over the Fermi surface are at 300 K, without spin–orbit coupling. The plasma frequency is Drude's, unscreened. All electrons are taken to have one mean free path λ, which isn't calculated. Correlations that make electrons heavier are left out."], "structure": {"cell": {"a": 4.238, "c": 10.386}, "sites": [["Sr", "1a", 0, 0, 0], ["Ca", "1d", "1/3", "2/3", 0.5], ["Cu", "2g", 0, 0, 0.2926], ["Cu", "2h", "1/3", "2/3", 0.2254], ["Al", "2i", "2/3", "1/3", 0.2611]], "relaxed_in": "r²SCAN", "starting_structure": "a calculated one from the Open Quantum Materials Database"}, "values": {"plasma_frequency_eV": 5.85, "rms_fermi_velocity_1e5_m_per_s": 8.14, "resistivity_times_mean_free_path_1e-16_ohm_m2": 12.6, "lowest_plasma_frequency_eV": 2.68, "highest_plasma_frequency_eV": 6.92, "resistivity_times_mean_free_path_along_best_axis_1e-16_ohm_m2": 9.31, "resistivity_times_mean_free_path_along_worst_axis_1e-16_ohm_m2": 41.3}, "ground_state": {"method": "r²SCAN", "program": "dft", "energy_above_hull_meV_per_atom": 1, "magnetic_order": "none"}, "notes_on_the_results": {"notes": ["The plasma frequency is 6.92 eV in the ab plane and 2.68 along c, with a root mean square of 5.85. On their own k-mesh, these sums have 0.40 states per eV and atom at the Fermi level.", "The resistivity times λ is 9.31 × 10⁻¹⁶ Ω m² in the ab plane and 41.3 along c, with a harmonic mean of 12.6."]}, "run_times": {"this_property": ["r²SCAN single point with band energies, 2 runs (8 atoms, 324 k-points): 25 s (bands at 48 k-points) and 41 s (bands at 120 k-points) on 4 vCPUs (AMD EPYC).", "r²SCAN single point with band energies, 3 runs (8 atoms, 324 k-points): from 10 s to 16 s (both of those: bands at 320 k-points) on 16 vCPUs (AMD EPYC), summing to 38 s.", "BoltzTraP2, band interpolation and Boltzmann transport, 3 runs (8 atoms, 6 bands): from 16 s (48 irreducible k-points) to 17 s (120 irreducible k-points) on 4 vCPUs (AMD EPYC), summing to 49 s.", "Together these used 18 vCPU-minutes."]}}